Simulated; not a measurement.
{"formula": "YbZn", "space_group": "Pm-3m", "property": "phonon-limited electrical resistivity", "method": {"name": "Harmonic phonons and their coupling to the electrons by linear response in r²SCAN, without spin–orbit coupling, and then the Boltzmann equation, whose result our own script scales to the converged plasma energy", "program": "dft", "known_error": "In our tests it gave 0.35 to 1.6 times the measured resistivities of 37 compounds, and typically 0.85 times, but no crystal in those tests has f electrons among its bands. Those tests had a wider smearing, of Methfessel and Paxton's kind, than this run, whose Gaussian of 0.05 eV we haven't tested against measurements."}, "notes": ["The mesh of phonons stands for a supercell 15 Å wide. The electrons' smearing of 0.05 eV, with which the phonons were calculated, can hide a weak charge-density wave. For the sums over the Fermi surface, the phonons and their coupling were interpolated onto a much denser mesh.", "The wire is a square one along an edge of the cubic cell, whose walls scatter every electron diffusely. Wires in other directions may differ: in our two tests on cubic metals, they gave up to 7% more in NiAl, and about twice as much in ReO₃.", "r²SCAN treats the f electrons of Yb as ordinary band electrons, which is wrong where they are nearly localised. Their repulsion, which is left out, makes them heavier and scatters the carriers, so the real resistivity may be several times higher. Spin–orbit coupling is left out, which may matter with Yb.", "In our tests on 20 superconductors, λ in r²SCAN was typically 1.5 times the value inferred from experiment.", "The remaining notes are on the crystal's structure and ground state.", "r²SCAN binds trivalent Yb too weakly, by about 0.6 eV for each Yb atom beyond its usual error, and divalent YbCl₂ by 0.4, in our tests against measurement. It also puts Yb's filled 4f levels too high, which narrows the gap of a compound of divalent Yb or closes it."], "caution": "Some of these results are doubtful; see the notes after them.", "values": {"resistivity_300K_microohm_cm": 12, "resistivity_rise_300K_percent_per_K": 0.35, "resistivity_77K_microohm_cm": 2.4, "resistivity_of_8nm_wire_along_best_of_three_axes_300K_microohm_cm": 23, "current_weighted_mean_free_path_300K_nm": 11, "drude_lifetime_300K_fs": 21, "electronic_thermal_conductivity_by_wiedemann_franz_300K_W_per_m_K": 61, "plasma_energy_eV": 4.4, "root_mean_square_fermi_speed_1e6_m_per_s": 0.45, "states_of_both_spins_at_fermi_level_per_eV_per_atom": 0.82, "electron_phonon_coupling_lambda": 0.16, "transport_electron_phonon_coupling": 0.22, "phonon_energy_below_which_half_of_the_transport_coupling_lies_meV": 14, "phonon_energy_below_which_half_of_the_resistivity_at_77K_lies_meV": 12}, "structure": {"cell": {"a": 3.545}, "sites": [["Yb", "1a", 0, 0, 0], ["Zn", "1b", 0.5, 0.5, 0.5]], "relaxed_in": "r²SCAN", "starting_structure": "a measured one from the Crystallography Open Database"}, "ground_state": {"method": "r²SCAN", "program": "dft", "energy_above_hull_meV_per_atom": 0, "magnetic_order": "none"}, "notes_on_the_results": {"notes": ["The density of states is averaged over much less than 0.1 eV, and a mean over that range differs from it.", "In μΩ cm, the resistivity is 1207 times the transport coupling, λ_tr, over the square of the plasma energy in eV, times 0.98 for how fully 300 K excites the phonons, and times 0.91 for the rest: the current favours the states that scatter least, and the bands change within kT of the Fermi level. The rise with temperature and the value at 77 K are by Ziman's formula, which at 77 K lay 10 to 80% above the full Boltzmann equation in our tests.", "The mean free path isn't scaled to the converged plasma energy, and its convergence with the mesh for the Fermi surface wasn't checked. With an eighth of the points on the mesh for the Fermi surface, the resistivity comes out 2% higher, and the wire's differs by 20%. The full mesh's density of states is within 3% of the converged one. The phonons' own mesh wasn't refined. At q = (0.5, 0, 0) and q = (0.5, 0.5, 0) in the reciprocal axes of the cell that is given, where a distortion would double the primitive cell, the phonons are merely interpolated, so an instability there could be missed.", "The remaining notes are on the crystal's structure and ground state.", "Its volume ends 7% smaller than in the measured structure from which it began, which is beyond the usual error.", "Learned potentials relaxed some other structures of this formula and put them higher, and DFT didn't calculate them, so one may still be lower.", "Spin–orbit coupling takes the ground state's density of states at the Fermi level from 0.87 to 1.47 per eV per atom. So large a change may come from a sharp peak, and is then unreliable."]}, "run_times": {"this_property": ["r²SCAN single point (2 atoms, 256 k-points): 3 s on 4 vCPUs (Intel Xeon).", "r²SCAN relaxation, 2 runs (2 atoms, 2 steps): 5 s (4,394 k-points) and 6 s (2,048 k-points) on 4 vCPUs.", "r²SCAN DFPT electron–phonon coupling with its ground state, Boltzmann resistivity and Eliashberg equations (2 atoms, 6,750 k-points, 54-point q-mesh, 27,648-point fine k- and q-mesh): 52 min on 16 vCPUs (Intel Xeon).", "Together these used 14 vCPU-hours."]}}